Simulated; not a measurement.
{"formula": "EuB6", "space_group": "Pm-3m", "property": "magnetic moments under pressure", "method": {"name": "r²SCAN, from cells of slightly less and more volume with the shape and atoms relaxed, at 0 K", "program": "dft", "known_error": "In our tests of r²SCAN on three strongly magnetic metals, the net moment's fall with pressure was within 12% of the measured one in two of them, but three times too small in YFe₂, and in 29 crystals whose d ln m/d ln V was 1 or more, another meta-GGA found no magnetic order in half, and typically differed by a factor of two in the rest."}, "notes": ["The remaining notes are on the crystal's structure and ground state.", "r²SCAN puts Eu's filled 4f levels too high, which narrows the gap of a compound of divalent Eu or closes it, and its volume can be 5% too small. It also binds trivalent Eu too weakly, by about 0.6 eV for each Eu atom beyond its usual error, in our test against measurement.", "r²SCAN can choose the wrong magnetic order in a metal."], "caution": "The crystal's structure or ground state is in some doubt; see the notes after the results.", "values": {"log_moment_slope_with_log_volume": 0.07, "hydrostatic_bulk_modulus_GPa": 157}, "measured": ["Measured: bulk modulus 167 GPa (single crystal, 200 K, ultrasonic).", "Measured: bulk modulus 157 GPa (single crystal, 298 K, X-ray compression)."], "structure": {"cell": {"a": 4.153}, "sites": [["Eu", "1a", 0, 0, 0], ["B", "6f", 0.2016, 0.5, 0.5]], "relaxed_in": "r²SCAN", "starting_structure": "a measured one from the Crystallography Open Database"}, "ground_state": {"method": "r²SCAN", "program": "dft", "energy_above_hull_meV_per_atom": 0, "magnetic_order": "antiferromagnetic", "kind_of_order_is_decided_in_this_method": false}, "notes_on_the_results": {"notes": ["With 2% less and more volume (steps of 0.02 in ln V), and the shape and atoms relaxed, in the same magnetic order, the pressure changes by +3.26 and −3.03 GPa, which is a bulk modulus of 157 GPa.", "The integral of the spin density's size, which is 0.99 μB per atom, changes by −0.14% when squeezed and by +0.13% when stretched, so d ln m/d ln V is 0.07.", "The remaining notes are on the crystal's structure and ground state.", "The magnetic order is undecided, since the lowest states are too close to rank with confidence."]}, "run_times": {"this_property": ["r²SCAN relaxation in a fixed cell, 5 runs (28 atoms, 288 k-points, spin-polarised): from 22 s (3 steps) to 31 s (4 steps) on 16 vCPUs (AMD EPYC), summing to 2.3 min."]}}